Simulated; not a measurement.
{"formula": "Gd2OSe2", "space_group": "Pnma", "property": "Bader charges", "method": {"name": "r²SCAN, with Bader's analysis of the density", "program": "our DFT code", "known_error": "In our tests on over 100 crystals, our DFT code's and VASP's mean charges of an element differed by 0.01 e in the median, and by about 0.3 e at most, in perchlorates, where our DFT code's match a calculation with all the electrons."}, "notes": ["Sites are numbered by element in the order of the structure's list, and are given only where an element's atoms differ by 0.05 e or more.", "A Bader charge is not an oxidation state: in a salt it's usually smaller, and in an alloy it also counts how the atoms share the space.", "Our own script averages the atoms' charges, and gives any maximum of the density on a bond between two like atoms of a non-metal or metalloid to those atoms.", "The remaining notes are on the crystal's structure and ground state.", "The gap in r²SCAN is typically 20 to 30% too narrow, by our tests.", "r²SCAN can choose the wrong magnetic order, or give one to a crystal that really has none."], "structure": {"cell": {"a": 16.209, "b": 3.962, "c": 7.074}, "sites": [["Gd", "4c", 0.0387, 0.25, 0.198], ["Gd", "4c", 0.1609, 0.25, 0.7593], ["O", "4c", 0.0304, 0.25, 0.8726], ["Se", "4c", 0.3196, 0.25, 0.5513], ["Se", "4c", 0.4012, 0.25, 0.0116]], "relaxed_in": "r²SCAN", "starting_structure": "a measured one from the Crystallography Open Database"}, "values": {"mean_charges_e": {"Gd": 1.98, "O": -1.37, "Se": -1.29}, "charges_of_unlike_sites_e": {"Gd1": 2.04, "Gd2": 1.91}, "mean_basin_volumes_Å3": {"Gd": 16.6, "O": 13.0, "Se": 33.7}}, "ground_state": {"method": "r²SCAN", "program": "our DFT code", "energy_above_hull_meV_per_atom": 0, "magnetic_order": "antiferromagnetic"}, "notes_on_the_results": {"notes": ["The remaining notes are on the crystal's structure and ground state.", "An estimate puts this formula's other structure higher. It rests on a stored DFT result in our DFT code's r²SCAN+rVV10, shifted by a fit to the scale of our DFT code's r²SCAN. Only the shift depends on a structure that a learned potential relaxed."]}, "run_times": {"this_property": ["Our DFT code, r²SCAN single point with Bader charges (20 atoms, 100 k-points, spin-polarised): 79 s on 16 vCPUs (AMD EPYC)."]}}